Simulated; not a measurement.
{"material": "amorphous SiO₂/largely crystalline HfO₂ with an oxide layer of 75% Al and 25% Sc", "family": "dipole layers between amorphous silica and largely crystalline hafnia", "design": {"dopant": "Sc", "codopant": "Al", "share": 75}, "added_cations_1e14_per_cm2": {"Al": 5.44, "Sc": 1.81}, "method": "Learned potentials made this structure. NEP89 quenched the two films, and PET-MAD relaxed them, and then, with every mass set to 25 u, melted the middle of the stack at 5000 K, held it at 3200 K for 4.5 ps, cooled it to 1400 K in 9 ps and then to 100 K, and relaxed it. r²SCAN at 500 eV (PAW, Γ point, dipole correction) then relaxed it for up to 12 steps, towards 0.12 eV/Å. Atoms tagged 0 stayed where the potentials put them, and those tagged 2 moved as one body. The undoped stacks' and crystalline oxides' values were calculated beforehand in the DFT code, with the same PAW files. A threshold shift is the vacuum step of a blank, which is the same stack with a layer of HfO₂, less this stack's.", "check_against_measurements": "This method missed its check: for six elements, differences between mean shifts were 0.32 V off, where 0.25 was allowed and predicting no change gives 0.44. That supports a large change's direction, and not its size. The other quantities are unchecked. Measured with Al alone, in other stacks: +40 mV for each 10¹⁴/cm² (Suarez-Segovia et al., IEEE Electron Device Letters), and +0.12 V for 0.56 nm of its oxide (Zheng et al., IEEE Transactions on Electron Devices, 2022). Measured with Sc alone, in other stacks: −0.05 V for a whole film of its oxide, with fixed charge taken out (Adachi et al., ECS Transactions 11(4), 157, 2007).", "limits": "There is no silicon channel, gate metal or fixed charge, and the layer was put at the interface by hand. The potentials have no explicit long-range electrostatics. PET-MAD's energies favour large dipoles more than r²SCAN's do, so it probably exaggerates differences between layers. The slab's free faces can set its gap. The melt's height is fixed by an assumed volume for each oxide, which the added thickness mostly repeats.", "note": "This is one small glass. Its step scatters from glass to glass by 0.6 to 1.2 V, depending on the layer, so only the mean of many is a prediction. A state's shares are as the DFT code divides it among the atoms, and another division would give other shares.", "zero_of_the_shifts": "The blank only adds HfO₂ to HfO₂, which should shift nothing, yet its vacuum step lies 0.26 ± 0.05 V from that of the stack with no layer, for an unknown cause. So the zero of these shifts is unsure by about that much, and those from the blank were mostly more negative than the measured ones.", "threshold_shift_of_all_cells_V": {"mean": 0.098, "standard_error": 0.076, "cells": 128, "mean_from_the_stack_with_no_layer": 0.363}, "r2SCAN": {"vacuum_step_hafnia_less_silica_eV": -2.415, "slab_gap_eV": 3.554, "highest_filled_state_shares": {"O": 0.95, "Si": 0.03, "Hf": 0.0, "Sc": 0.0, "Al": 0.01}, "lowest_empty_state_shares": {"O": 0.39, "Si": 0.0, "Hf": 0.61, "Sc": 0.0, "Al": 0.0}, "threshold_shift_V": 0.74, "largest_force_left_eV_per_angstrom": 0.074, "dopants": {"Al": {"effective_coordination_number": 3.96, "oxygen_bond_angstrom": 1.771, "share_of_its_oxygens_on_Si": 0.55, "share_of_its_oxygens_on_Hf": 0.5}, "Sc": {"effective_coordination_number": 4.97, "oxygen_bond_angstrom": 2.068, "share_of_its_oxygens_on_Si": 0.27, "share_of_its_oxygens_on_Hf": 0.73}}, "Si_O_Si_bridges": 41, "oxygens_on_one_Si": 14, "O_O_bonds": 0}, "structure_from_the_learned_potentials": {"cell_angstrom": [10.5, 10.5, 29.0], "elements": "O O O Si O O O Si Si Si O O O O Si O O O O O O O O O O Si Si O O O Si Si O Si O O Si O O O Si Si Si O Si O O Si O O O O O O O O Si O Si O O Si Si O Si O Si Si O Si O O O Hf O O Hf O O Hf O O O Hf O O Hf Hf Hf O O Hf Hf O O O Hf Hf O O O O O O O Hf O Hf Hf Hf O O O O O O O Hf O O Hf O O Hf O Hf O O O Hf Hf O Hf O O O O O O O O Hf Hf O O O O Sc O O Al O Al O Al Al O O Al Sc O Al O O", "tags": "10011101101011011000001010011010111000100000101001110010001011000011011122122111111212222111221121222212211112121222111122112111111121211222212111111111111111111111", "positions_angstrom": [[9.072, 10.238, 11.888], [8.244, 7.063, 5.389], [1.873, 1.411, 7.208], [5.591, 5.72, 13.468], [1.769, 4.664, 12.605], [2.211, 6.011, 10.348], [1.326, 9.439, 7.477], [6.52, 10.209, 14.32], [10.226, 2.952, 9.767], [7.905, 9.722, 8.684], [6.613, 10.012, 12.715], [9.821, 8.393, 6.667], [8.021, 7.85, 12.034], [8.996, 2.066, 18.74], [4.308, 3.884, 6.597], [3.149, 9.862, 12.544], [5.936, 3.622, 10.281], [9.495, 9.501, 9.014], [7.973, 9.884, 5.474], [5.726, 4.216, 5.874], [7.394, 2.097, 5.741], [3.8, 10.243, 7.702], [3.683, 1.311, 14.332], [7.485, 3.846, 7.791], [7.248, 5.744, 9.556], [7.238, 3.66, 6.178], [0.405, 1.994, 6.957], [1.169, 3.463, 10.258], [3.567, 3.856, 10.822], [1.698, 5.361, 7.944], [0.528, 7.992, 13.105], [2.68, 9.256, 8.325], [4.938, 9.478, 14.682], [1.947, 9.814, 11.403], [9.504, 2.044, 10.864], [7.784, 0.582, 7.804], [1.443, 4.853, 6.414], [3.001, 4.612, 5.903], [5.674, 5.942, 11.84], [8.394, 4.509, 5.399], [8.338, 4.94, 8.648], [3.43, 1.327, 7.598], [1.965, 6.646, 8.883], [0.536, 7.417, 8.94], [7.727, 9.385, 11.67], [4.382, 4.26, 8.201], [9.406, 4.312, 9.625], [0.031, 8.687, 8.07], [7.431, 8.528, 7.646], [2.518, 9.657, 9.907], [0.943, 8.556, 11.66], [9.973, 10.114, 19.314], [0.649, 3.451, 6.321], [0.347, 5.81, 5.61], [7.182, 9.646, 10.131], [4.195, 2.248, 6.51], [9.213, 5.822, 5.925], [9.158, 5.789, 7.552], [6.664, 4.982, 10.897], [9.852, 1.128, 6.077], [5.15, 4.207, 13.681], [3.508, 10.221, 14.068], [8.248, 0.815, 6.25], [3.086, 7.684, 8.265], [8.273, 8.459, 6.23], [10.147, 2.132, 8.353], [2.124, 4.522, 11.049], [4.455, 3.361, 9.58], [3.798, 1.894, 9.07], [10.028, 1.021, 11.993], [1.071, 0.644, 11.595], [10.14, 8.92, 14.059], [9.173, 0.994, 21.335], [5.249, 9.831, 22.036], [6.647, 1.266, 18.039], [3.975, 2.688, 23.234], [5.448, 6.151, 21.723], [7.349, 6.591, 20.685], [9.613, 7.888, 20.682], [1.681, 4.421, 19.439], [6.289, 3.957, 16.247], [8.138, 6.82, 18.35], [7.0, 9.253, 20.487], [2.869, 7.714, 22.98], [8.643, 4.632, 17.285], [1.081, 4.364, 21.54], [5.342, 2.618, 21.693], [7.802, 0.951, 22.871], [0.411, 6.36, 21.523], [4.759, 9.354, 18.959], [6.524, 1.239, 14.807], [7.841, 0.411, 19.349], [2.628, 4.367, 22.843], [3.43, 9.668, 23.428], [8.913, 3.788, 21.052], [5.077, 6.671, 19.507], [0.01, 2.562, 21.8], [3.467, 0.343, 19.277], [6.048, 8.099, 22.525], [6.897, 5.939, 23.221], [3.835, 4.271, 21.198], [6.363, 4.337, 21.316], [4.517, 2.193, 19.475], [8.763, 9.472, 22.834], [1.174, 8.309, 22.07], [7.388, 5.933, 16.227], [1.041, 2.462, 19.814], [1.572, 8.087, 15.935], [6.52, 7.983, 18.986], [8.024, 7.573, 22.395], [9.322, 1.991, 16.252], [9.171, 2.621, 23.353], [7.918, 9.32, 18.09], [1.498, 2.697, 23.405], [1.599, 6.122, 23.284], [1.153, 0.705, 21.865], [2.257, 9.294, 19.651], [3.246, 7.606, 19.169], [9.058, 6.98, 15.877], [4.076, 2.413, 16.572], [10.26, 9.801, 21.272], [3.902, 7.741, 21.322], [1.382, 6.066, 15.439], [7.718, 2.686, 17.175], [6.186, 0.008, 23.611], [4.815, 3.528, 18.079], [3.373, 7.875, 16.879], [0.81, 3.833, 17.684], [6.058, 7.328, 16.832], [9.723, 8.262, 18.404], [8.244, 5.036, 19.501], [3.342, 4.761, 18.356], [7.935, 4.265, 22.718], [2.034, 6.367, 20.172], [6.466, 0.89, 21.307], [10.253, 5.426, 19.603], [10.33, 9.206, 16.654], [6.696, 2.704, 23.201], [9.327, 5.997, 22.731], [3.852, 0.892, 21.357], [4.054, 5.979, 23.242], [0.382, 1.904, 17.83], [2.728, 1.087, 23.004], [6.739, 3.926, 18.757], [2.501, 9.979, 15.349], [10.003, 1.673, 13.434], [4.743, 6.739, 14.384], [0.024, 5.398, 16.692], [2.27, 0.874, 17.778], [10.274, 4.246, 14.808], [8.394, 6.3, 12.714], [1.22, 2.002, 15.818], [0.852, 5.312, 13.9], [7.948, 4.837, 11.879], [9.109, 8.743, 15.422], [4.763, 7.827, 15.725], [0.815, 7.148, 17.723], [1.903, 7.814, 13.923], [2.763, 1.277, 16.024], [5.178, 2.702, 14.833], [7.515, 9.29, 15.148], [10.327, 2.491, 14.873], [7.186, 6.003, 14.13], [10.211, 6.506, 13.048]]}, "structure_after_r2SCAN": {"cell_angstrom": [10.5, 10.5, 29.0], "elements": "O O O Si O O O Si Si Si O O O O Si O O O O O O O O O O Si Si O O O Si Si O Si O O Si O O O Si Si Si O Si O O Si O O O O O O O O Si O Si O O Si Si O Si O Si Si O Si O O O Hf O O Hf O O Hf O O O Hf O O Hf Hf Hf O O Hf Hf O O O Hf Hf O O O O O O O Hf O Hf Hf Hf O O O O O O O Hf O O Hf O O Hf O Hf O O O Hf Hf O Hf O O O O O O O O Hf Hf O O O O Sc O O Al O Al O Al Al O O Al Sc O Al O O", "tags": "10011101101011011000001010011010111000100000101001110010001011000011011122122111111212222111221121222212211112121222111122112111111121211222212111111111111111111111", "positions_angstrom": [[9.029, 10.072, 11.774], [8.244, 7.063, 5.389], [1.873, 1.411, 7.208], [5.468, 5.608, 13.333], [1.7, 4.565, 12.561], [2.187, 5.99, 10.348], [1.326, 9.439, 7.477], [6.441, 10.101, 14.303], [10.206, 2.928, 9.756], [7.905, 9.722, 8.684], [6.562, 10.012, 12.691], [9.821, 8.393, 6.667], [7.85, 7.768, 12.012], [8.721, 1.613, 18.464], [4.308, 3.884, 6.597], [3.112, 9.578, 12.44], [5.925, 3.538, 10.235], [9.495, 9.501, 9.014], [7.973, 9.884, 5.474], [5.726, 4.216, 5.874], [7.394, 2.097, 5.741], [3.8, 10.243, 7.702], [3.578, 1.084, 14.151], [7.485, 3.846, 7.791], [7.223, 5.73, 9.533], [7.238, 3.66, 6.178], [0.405, 1.994, 6.957], [1.161, 3.415, 10.222], [3.557, 3.855, 10.8], [1.698, 5.361, 7.944], [0.417, 7.801, 12.998], [2.68, 9.256, 8.325], [4.889, 9.32, 14.61], [1.857, 9.672, 11.374], [9.489, 1.94, 10.783], [7.784, 0.582, 7.804], [1.443, 4.853, 6.414], [3.001, 4.612, 5.903], [5.597, 5.868, 11.724], [8.394, 4.509, 5.399], [8.338, 4.94, 8.648], [3.43, 1.327, 7.598], [1.965, 6.646, 8.883], [0.536, 7.417, 8.94], [7.628, 9.311, 11.628], [4.382, 4.26, 8.201], [9.384, 4.294, 9.644], [0.031, 8.687, 8.07], [7.431, 8.528, 7.646], [2.446, 9.65, 9.888], [0.844, 8.413, 11.58], [9.705, 9.688, 19.093], [0.649, 3.451, 6.321], [0.347, 5.81, 5.61], [7.11, 9.61, 10.095], [4.195, 2.248, 6.51], [9.213, 5.822, 5.925], [9.158, 5.789, 7.552], [6.615, 4.911, 10.821], [9.852, 1.128, 6.077], [5.032, 4.09, 13.528], [3.455, 9.988, 13.941], [8.248, 0.815, 6.25], [3.086, 7.684, 8.265], [8.273, 8.459, 6.23], [10.147, 2.132, 8.353], [2.097, 4.486, 11.012], [4.435, 3.344, 9.56], [3.798, 1.894, 9.07], [9.932, 0.885, 11.907], [1.011, 0.503, 11.684], [10.046, 8.716, 13.98], [8.836, 0.533, 21.092], [4.913, 9.37, 21.793], [6.375, 0.816, 17.796], [3.639, 2.227, 22.991], [5.112, 5.691, 21.481], [7.06, 6.102, 20.458], [9.35, 7.417, 20.377], [1.478, 3.943, 19.267], [6.055, 3.721, 16.082], [7.857, 6.356, 18.157], [6.881, 8.775, 20.339], [2.532, 7.253, 22.737], [8.454, 4.224, 17.053], [0.744, 3.903, 21.298], [5.006, 2.157, 21.45], [7.466, 0.491, 22.629], [0.075, 5.9, 21.28], [4.58, 8.974, 18.928], [6.42, 1.124, 14.89], [7.578, -0.014, 19.106], [2.292, 3.906, 22.6], [3.093, 9.208, 23.186], [8.618, 3.357, 20.822], [4.793, 6.236, 19.29], [-0.326, 2.102, 21.558], [3.229, -0.072, 19.059], [5.712, 7.639, 22.282], [6.561, 5.478, 22.978], [3.498, 3.81, 20.955], [6.027, 3.876, 21.074], [4.225, 1.838, 19.244], [8.426, 9.012, 22.591], [0.838, 7.848, 21.828], [7.237, 5.633, 16.116], [0.756, 1.992, 19.597], [1.434, 7.84, 15.819], [6.272, 7.544, 18.85], [7.687, 7.112, 22.152], [9.137, 1.685, 16.042], [8.835, 2.16, 23.11], [7.665, 8.873, 17.892], [1.161, 2.236, 23.163], [1.263, 5.662, 23.042], [0.816, 0.244, 21.622], [2.005, 8.894, 19.4], [2.899, 7.151, 18.969], [8.938, 6.808, 15.924], [3.85, 2.198, 16.37], [9.924, 9.341, 21.029], [3.566, 7.28, 21.079], [1.212, 5.83, 15.39], [7.423, 2.229, 16.873], [5.85, -0.452, 23.368], [4.576, 3.236, 17.907], [3.241, 7.627, 16.72], [0.648, 3.397, 17.483], [5.88, 7.011, 16.675], [9.484, 7.838, 18.173], [8.026, 4.561, 19.22], [3.08, 4.453, 18.159], [7.598, 3.804, 22.476], [1.757, 5.888, 20.03], [6.129, 0.429, 21.064], [10.031, 4.958, 19.29], [10.23, 8.971, 16.564], [6.36, 2.243, 22.959], [8.991, 5.536, 22.488], [3.516, 0.431, 21.115], [3.717, 5.519, 23.0], [0.144, 1.466, 17.596], [2.392, 0.627, 22.761], [6.53, 3.445, 18.529], [2.418, 9.715, 15.177], [9.704, 1.537, 13.32], [4.587, 6.63, 14.195], [-0.112, 5.045, 16.626], [2.087, 0.522, 17.54], [10.135, 4.049, 14.702], [8.262, 6.208, 12.638], [1.032, 1.669, 15.587], [0.71, 5.156, 13.819], [7.862, 4.729, 11.83], [9.007, 8.541, 15.333], [4.637, 7.621, 15.594], [0.758, 6.871, 17.666], [1.768, 7.52, 13.816], [2.591, 1.016, 15.833], [4.973, 2.563, 14.655], [7.447, 9.162, 15.077], [10.155, 2.296, 14.735], [7.054, 5.873, 14.041], [10.063, 6.34, 12.953]]}, "run_times": ["melt and quench of 2 cells with the learned potential PET-MAD, 64 runs (164 atoms): 2,439 to 7,395 s each on 4 vCPUs (AMD EPYC, Intel Xeon).", "r²SCAN relaxation, 128 runs (164 atoms): 96 to 941 s each on 16 vCPUs (AMD EPYC, Intel Xeon).", "HSE06 single point, 4 runs (164 atoms): 360 to 808 s each on 16 vCPUs (AMD EPYC, Intel Xeon)."]}